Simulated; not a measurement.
{"formula": "Sr2TiO3F2", "space_group": "P4/nmm", "property": "point defect", "of": {"defect": "Ti on Sr's site", "site_is_one_of": [["Sr", "2c", 0.25, 0.25, 0.0967], ["Sr", "2c", 0.25, 0.25, 0.3966]]}, "method": {"name": "r²SCAN supercell at one k-point, searched from several starting structures in PBEsol, corrected for its size, and set against HSE06's band edges", "program": "VASP 6.6.1, with our DFT code for the band edges and the permittivity, and pydefect 0.10.1 for the correction"}, "notes": ["Charges from +2 to 0 were calculated, in a supercell of 128 atoms whose images lie 10.7 Å apart. There, at one mean-value k-point, away from Γ, VASP relaxed 15 defect structures with PBEsol, and then, with r²SCAN, the best at each charge that the defect held. A relaxation stops, often at its first step in the second functional, once it is predicted to gain under 4 meV more in the first or 8 meV in the second, and that gain is counted. One that runs out of steps may have up to 50 meV left. The size correction (after Kumagai and Oba) uses a static permittivity of 10 to 22 by axis.", "Only the nearest neighbours are listed, so longer bonds may be left out.", "The remaining notes are on the crystal's structure and ground state.", "The gap in r²SCAN is typically 20 to 30% too narrow, by our tests."], "caution": "Some of these results are doubtful; see the notes after them.", "structure": {"origin_choice": 2, "cell": {"a": 3.778, "c": 15.694}, "sites": [["Sr", "2c", 0.25, 0.25, 0.0967], ["Sr", "2c", 0.25, 0.25, 0.3966], ["Ti", "2c", 0.25, 0.25, 0.7372], ["O", "2c", 0.25, 0.25, 0.8484], ["O", "4f", 0.75, 0.25, 0.2948], ["F", "2a", 0.75, 0.25, 0], ["F", "2c", 0.25, 0.25, 0.5566]], "relaxed_in": "r²SCAN", "starting_structure": "a calculated one from the Materials Cloud three-dimensional crystals database, as copied in the data set Massive Atomic Diversity"}, "values": {"stable_charges": null, "transition_levels": null, "formation_energy_with_fermi_level_at_valence_band_top_eV": null, "formation_energy_with_fermi_level_in_mid_gap_eV": null}, "ground_state": {"method": "r²SCAN", "program": "our DFT code", "energy_above_hull_meV_per_atom": 75, "magnetic_order": "none"}, "notes_on_the_results": {"notes": ["The band edges are HSE06's, by our DFT code, 4.0 eV apart. Aligned by the mean electrostatic potential, HSE06's valence-band top lies 0.73 eV below r²SCAN's, and its conduction-band bottom 0.52 eV above r²SCAN's, whose gap is 2.70 eV with the supercell's settings. Unless it is said below, a deep level stays put while those edges move, so its depth changes by that edge's shift.", "The defect's levels aren't settled, since at a charge of +2 and 0 a run didn't finish or didn't settle.", "The study goes on without counting those runs of the defect, so none of the numbers below is settled. That leaves no calculated state at a charge of 0, though one there may be stable. It may lie far lower, so any formation energy below may be far too high, and any charge beyond those that were calculated is a guess. As the Fermi level rises through the gap, the defect's charge goes from +2 to +1, then 0. (+2/+1) lies 2.50 eV above the valence-band top and 1.46 eV below the conduction-band bottom. (+1/0) isn't settled: at a charge of 0, a state that holds its electron may be missing. It isn't known whether the defect can turn negative.", "At a charge of +2, it has 4 F at 1.79 to 2.05 Å and 2 O at 1.90 Å, where Sr had 4 F at 2.42 Å and 4 O at 2.81 Å (of which 2 O are now 3.77 Å away), and lies 0.7 Å off the site, and one F atom has moved 2.2 Å towards the defect's site. At a charge of +1, with one unpaired electron and 86% of the atoms' spin on one Ti, it has 4 F at 1.81 to 2.12 Å and 2 O at 2.08 Å, where Sr had 4 F at 2.42 Å and 4 O at 2.81 Å (of which 2 O are now 3.77 Å away), and lies 0.7 Å off the site, and one F atom has moved 2.0 Å towards the defect's site.", "Formation energy, not settled: 0.29 eV with the Fermi level in mid-gap (−3.67 eV at the valence-band top and 2.75 eV or less at the conduction-band bottom), under the conditions of growth that favour the defect most, with chemical potentials, counted from the elements at 0 K, of −1.40 eV for Ti and −2.82 eV for Sr, in equilibrium with solid SrTiO₃ from the Materials Project, solid Sr₂Ti₁₃O₂₂ (structure by analogy) and solid SrTi₁₁O₂₀ from the Materials Project. Under the conditions that favour it least, it costs 5.17 eV more. Where the energy is below zero, the defect would form until it had moved the Fermi level. These energies put the crystal 75 meV per atom above its competing phases of other formulas, so it is taken as level with them, which narrows the chemical potentials' range or fixes them.", "At a charge of +1 the defect can capture a hole from the valence-band top, which frees 2.50 eV. Its luminescence isn't settled, since its levels aren't, so these numbers are only for information. The atoms then move, by 2.6 amu^½ Å in mass-weighted distance, and give 1.30 eV to phonons, so the emission peaks at 1.20 eV. Of that relaxation, 0.37 eV is the correction for the cell's size, mostly for the ions' polarisation beyond it. The motion and its forces are only those within the cell. By the forces that set off that motion, the phonons' mean energy is 65 meV, and so the Huang–Rhys factor is 20. That makes the band 0.69 eV wide at half its height in the cold, and 0.74 eV at 300 K. The two states' parabolas cross 0.27 eV up, which is the classical barrier to capture without light. Any error in HSE06's gap passes into these energies.", "At a charge of +2 and 0 at least one starting structure didn't settle, or rearranged the whole cell, and is left out. It didn't settle on every site, so a lower one may have been missed. Where Ti has a partly filled d or f shell, its levels are less sure, since r²SCAN misplaces such a shell."], "on_the_method": {"known_error": "This sort of defect wasn't checked systematically, but donors' levels deeper than 0.1 eV were 0.4 eV from measured ones on average, and anion vacancies' 0.6 eV; formation energies were 0.5 eV off for Schottky and Frenkel pairs, nearly all in halides, and a like calculation of neutral oxygen vacancies was 0.8 eV off."}}, "run_times": {"this_property": ["Our DFT code, r²SCAN single point (16 atoms, 36 k-points): 7 s on 4 vCPUs (AMD EPYC).", "Our DFT code, HSE06 single point with band energies (16 atoms, 36 k-points, bands at 2 k-points): 45 s on 16 vCPUs (AMD EPYC).", "Our DFT code, r²SCAN single point with band energies (16 atoms, 98 k-points, bands at 4 k-points): 12 s on 4 vCPUs (AMD EPYC).", "Our DFT code, r²SCAN DFPT Γ-point phonons, permittivity and Born charges with their ground state (16 atoms, 36 k-points, further k-points of its own for the field's response): 26 s on 16 vCPUs (AMD EPYC).", "pydefect, finite-size charge corrections, 8 runs: 2 to 5 s each on 4 vCPUs, summing to 31 s.", "Its runs, timed or not, include those on the perfect crystal, and any on an element, but not those behind its hull of competing phases."]}}